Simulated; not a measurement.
{"material": "amorphous Si₀.₆Ca₀.₄O₁.₆ on GaN", "family": "amorphous insulators on GaN and silicon carbide", "design": {"channel": "GaN", "host": "Si", "guest": "Ca", "share": 0.4, "nitrogen": 0}, "what": "one periodic stack of amorphous Si₀.₆Ca₀.₄O₁.₆ and GaN(0001), with two interfaces", "formula": "Ca18Ga120H18N120O81Si27", "method": "Quenched from the melt with the learned potential PET-MAD, and partly relaxed in r²SCAN with the channel's inner planes held. The barriers use this stack's line-up, HSE06 edges for the channel, and dielectric-dependent PBE0 edges for the vibrating glass. The channel is two mirrored halves, whose backs are capped with hydrogen and face each other across a gap.", "check_against_measurements": {"summary": "Barriers for holes were compared with 18 photoemission values from three groups, mostly of simple oxides on GaN. A change of insulator within one group's values was 0.63 eV off, against 1.03 eV for predicting no change, but among the metal oxides alone it was hardly better than predicting no change. Barriers for electrons failed the same check (1.6 eV off, no better than no change), and oxynitrides, the interface's own dipole and the other properties are unchecked.", "properties": {"barrier for holes": {"bar": "missed, with an error in a change of 0.63 eV, where 0.5 was allowed and predicting no change gives 1.03", "least_change_taken_as_resolved": "0.65 eV"}}, "failed": {"barrier for electrons": "an error in a change of 1.63 eV, against a bar of 0.50 and 1.60 for predicting no change"}}, "known_limit": "Against 12 measured cases on GaN and SiC, ten of this method's conduction edges were within about 0.8 eV, as often high as low. MgO's was about 3 eV too low, and that of an oxide of Al and Ti 1.5 eV too high. So a change in the barrier for electrons between insulators was no better than predicting none.", "caveats": ["By our own rule, a cell is partly crystallised if its cations' strongest Bragg peak is over half a perfect crystal's. Glassy ones have 0.15 to 0.4 of it, and some lie between.", "The hybrid's gaps of these glasses can miss those of real films by about 2 eV either way. Silica's is 9.9 eV against a measured 8.9 (Afanas'ev and Stesmans, 2000), and MgO's barriers on GaN are 2.3 eV for holes and 0.1 for electrons, against a measured 1.2 and 2.8 (Supardan and colleagues, 2019)."], "against_photoemission": "This very pair wasn't compared. In the check's SiO₂ on GaN, the barrier for holes is within 0.1 eV of the median of 2 series of measurements (whose values span 1.2 eV). This design may miss by another amount.", "quench_ps": 13.8, "partly_crystallised": false, "strongest_bragg_peak_of_the_cations": 0.236, "barriers_ev": {"electrons": 3.86, "holes": 0.871}, "r2scan_gap_at_one_k_point_ev": 1.409, "largest_force_left_ev_angstrom": 0.066, "structure_from_learned_potential": {"lattice_angstrom": [[9.567, 5.524, 0.0], [-9.567, 5.524, 0.0], [0.0, 0.0, 48.041]], "sites_fractional": [["Ga", 0.998, 0.4968, 0.5844], ["Ga", 0.1658, 0.8332, 0.5828], ["Ga", 0.9981, 0.0007, 0.5843], ["Ga", 0.1626, 0.3271, 0.583], ["Ga", 0.3325, 0.6668, 0.5837], ["Ga", 0.333, 0.1678, 0.5835], ["Ga", 0.5015, 0.4977, 0.5839], ["Ga", 0.6655, 0.8318, 0.5844], ["Ga", 0.4993, 0.0021, 0.5856], ["Ga", 0.6687, 0.3382, 0.5828], ["Ga", 0.8342, 0.6672, 0.582], ["Ga", 0.8333, 0.1679, 0.5844], ["N", 0.1645, 0.6637, 0.5708], ["N", 0.3337, 0.0009, 0.571], ["N", 0.165, 0.1627, 0.57], ["N", 0.3321, 0.4986, 0.572], ["N", 0.5006, 0.835, 0.5715], ["N", 0.4999, 0.3331, 0.5698], ["N", 0.6643, 0.6649, 0.5703], ["N", 0.83, 0.0005, 0.5709], ["N", 0.6641, 0.1669, 0.5716], ["N", 0.8371, 0.5026, 0.5697], ["N", 0.0022, 0.8358, 0.57], ["N", 0.9993, 0.3333, 0.5702], ["Ga", 0.166, 0.6658, 0.53], ["Ga", 0.3339, 0.0004, 0.5302], ["Ga", 0.1662, 0.1655, 0.5298], ["Ga", 0.3332, 0.4998, 0.5304], ["Ga", 0.5006, 0.8341, 0.5304], ["Ga", 0.4999, 0.3333, 0.5296], ["Ga", 0.6661, 0.6665, 0.5298], ["Ga", 0.833, 0.0002, 0.5303], ["Ga", 0.6661, 0.1663, 0.5304], ["Ga", 0.8343, 0.5004, 0.5295], ["Ga", 0.0007, 0.8343, 0.5297], ["Ga", 0.9996, 0.3334, 0.5299], ["N", 0.0, 0.5, 0.5166], ["N", 0.1667, 0.8333, 0.5166], ["N", 0.0, 0.0, 0.5166], ["N", 0.1667, 0.3333, 0.5166], ["N", 0.3333, 0.6667, 0.5166], ["N", 0.3333, 0.1667, 0.5166], ["N", 0.5, 0.5, 0.5166], ["N", 0.6667, 0.8333, 0.5166], ["N", 0.5, 0.0, 0.5166], ["N", 0.6667, 0.3333, 0.5166], ["N", 0.8333, 0.6667, 0.5166], ["N", 0.8333, 0.1667, 0.5166], ["Ga", 0.0, 0.5, 0.4759], ["Ga", 0.1667, 0.8333, 0.4759], ["Ga", 0.0, 0.0, 0.4759], ["Ga", 0.1667, 0.3333, 0.4759], ["Ga", 0.3333, 0.6667, 0.4759], ["Ga", 0.3333, 0.1667, 0.4759], ["Ga", 0.5, 0.5, 0.4759], ["Ga", 0.6667, 0.8333, 0.4759], ["Ga", 0.5, 0.0, 0.4759], ["Ga", 0.6667, 0.3333, 0.4759], ["Ga", 0.8333, 0.6667, 0.4759], ["Ga", 0.8333, 0.1667, 0.4759], ["N", 0.1667, 0.6667, 0.4626], ["N", 0.3333, 1.0, 0.4626], ["N", 0.1667, 0.1667, 0.4626], ["N", 0.3333, 0.5, 0.4626], ["N", 0.5, 0.8333, 0.4626], ["N", 0.5, 0.3333, 0.4626], ["N", 0.6667, 0.6667, 0.4626], ["N", 0.8333, 1.0, 0.4626], ["N", 0.6667, 0.1667, 0.4626], ["N", 0.8333, 0.5, 0.4626], ["N", 0.0, 0.8333, 0.4626], ["N", 1.0, 0.3333, 0.4626], ["Ga", 0.1667, 0.6667, 0.4218], ["Ga", 0.3333, 1.0, 0.4218], ["Ga", 0.1667, 0.1667, 0.4218], ["Ga", 0.3333, 0.5, 0.4218], ["Ga", 0.5, 0.8333, 0.4218], ["Ga", 0.5, 0.3333, 0.4218], ["Ga", 0.6667, 0.6667, 0.4218], ["Ga", 0.8333, 1.0, 0.4218], ["Ga", 0.6667, 0.1667, 0.4218], ["Ga", 0.8333, 0.5, 0.4218], ["Ga", 0.0, 0.8333, 0.4218], ["Ga", 1.0, 0.3333, 0.4218], ["N", 0.0, 0.5, 0.4085], ["N", 0.1667, 0.8333, 0.4085], ["N", 0.0, 0.0, 0.4085], ["N", 0.1667, 0.3333, 0.4085], ["N", 0.3333, 0.6667, 0.4085], ["N", 0.3333, 0.1667, 0.4085], ["N", 0.5, 0.5, 0.4085], ["N", 0.6667, 0.8333, 0.4085], ["N", 0.5, 0.0, 0.4085], ["N", 0.6667, 0.3333, 0.4085], ["N", 0.8333, 0.6667, 0.4085], ["N", 0.8333, 0.1667, 0.4085], ["Ga", 0.0, 0.5, 0.3678], ["Ga", 0.1667, 0.8333, 0.3678], ["Ga", 0.0, 0.0, 0.3678], ["Ga", 0.1667, 0.3333, 0.3678], ["Ga", 0.3333, 0.6667, 0.3678], ["Ga", 0.3333, 0.1667, 0.3678], ["Ga", 0.5, 0.5, 0.3678], ["Ga", 0.6667, 0.8333, 0.3678], ["Ga", 0.5, 0.0, 0.3678], ["Ga", 0.6667, 0.3333, 0.3678], ["Ga", 0.8333, 0.6667, 0.3678], ["Ga", 0.8333, 0.1667, 0.3678], ["N", 0.1667, 0.6667, 0.3545], ["N", 0.3333, 1.0, 0.3545], ["N", 0.1667, 0.1667, 0.3545], ["N", 0.3333, 0.5, 0.3545], ["N", 0.5, 0.8333, 0.3545], ["N", 0.5, 0.3333, 0.3545], ["N", 0.6667, 0.6667, 0.3545], ["N", 0.8333, 1.0, 0.3545], ["N", 0.6667, 0.1667, 0.3545], ["N", 0.8333, 0.5, 0.3545], ["N", 0.0, 0.8333, 0.3545], ["N", 1.0, 0.3333, 0.3545], ["H", 0.3333, 1.0, 0.3332], ["H", 0.1667, 0.1667, 0.3332], ["H", 0.3333, 0.5, 0.3332], ["H", 0.5, 0.8333, 0.3332], ["H", 0.6667, 0.6667, 0.3332], ["H", 0.6667, 0.1667, 0.3332], ["H", 0.8333, 0.5, 0.3332], ["H", 0.0, 0.8333, 0.3332], ["H", 1.0, 0.3333, 0.3332], ["Ga", 0.9983, 0.4986, 0.0005], ["Ga", 0.167, 0.8343, 0.0072], ["Ga", 0.0006, 1.0, 0.9991], ["Ga", 0.1659, 0.3354, 0.003], ["Ga", 0.3363, 0.6663, 0.9996], ["Ga", 0.3356, 0.1685, 0.999], ["Ga", 0.4973, 0.4982, 0.0002], ["Ga", 0.6733, 0.8358, 0.9992], ["Ga", 0.5033, 0.0019, 0.9995], ["Ga", 0.6665, 0.3312, 0.9993], ["Ga", 0.8302, 0.666, 0.9991], ["Ga", 0.8383, 0.1688, 0.0005], ["N", 0.169, 0.6671, 0.0127], ["N", 0.3353, 0.001, 0.0137], ["N", 0.1681, 0.1667, 0.0121], ["N", 0.333, 0.5011, 0.0145], ["N", 0.503, 0.8346, 0.0118], ["N", 0.5005, 0.3334, 0.0133], ["N", 0.6634, 0.6651, 0.0132], ["N", 0.8367, 0.0015, 0.0138], ["N", 0.6693, 0.1662, 0.0134], ["N", 0.8315, 0.5003, 0.0124], ["N", 0.9991, 0.8321, 0.0139], ["N", 0.0014, 0.3357, 0.0154], ["Ga", 0.1671, 0.6648, 0.0546], ["Ga", 0.3356, 0.0021, 0.0548], ["Ga", 0.1668, 0.166, 0.0537], ["Ga", 0.334, 0.5004, 0.0546], ["Ga", 0.5012, 0.8339, 0.0534], ["Ga", 0.5005, 0.3338, 0.0538], ["Ga", 0.6659, 0.6664, 0.0537], ["Ga", 0.8336, 0.0003, 0.054], ["Ga", 0.6676, 0.167, 0.0539], ["Ga", 0.8324, 0.5, 0.0535], ["Ga", 0.9979, 0.833, 0.0548], ["Ga", 0.9997, 0.3331, 0.055], ["N", 0.0, 0.5, 0.0674], ["N", 0.1667, 0.8333, 0.0674], ["N", 0.0, 0.0, 0.0674], ["N", 0.1667, 0.3333, 0.0674], ["N", 0.3333, 0.6667, 0.0674], ["N", 0.3333, 0.1667, 0.0674], ["N", 0.5, 0.5, 0.0674], ["N", 0.6667, 0.8333, 0.0674], ["N", 0.5, 0.0, 0.0674], ["N", 0.6667, 0.3333, 0.0674], ["N", 0.8333, 0.6667, 0.0674], ["N", 0.8333, 0.1667, 0.0674], ["Ga", 0.0, 0.5, 0.1081], ["Ga", 0.1667, 0.8333, 0.1081], ["Ga", 0.0, 0.0, 0.1081], ["Ga", 0.1667, 0.3333, 0.1081], ["Ga", 0.3333, 0.6667, 0.1081], ["Ga", 0.3333, 0.1667, 0.1081], ["Ga", 0.5, 0.5, 0.1081], ["Ga", 0.6667, 0.8333, 0.1081], ["Ga", 0.5, 0.0, 0.1081], ["Ga", 0.6667, 0.3333, 0.1081], ["Ga", 0.8333, 0.6667, 0.1081], ["Ga", 0.8333, 0.1667, 0.1081], ["N", 0.1667, 0.6667, 0.1214], ["N", 0.3333, 1.0, 0.1214], ["N", 0.1667, 0.1667, 0.1214], ["N", 0.3333, 0.5, 0.1214], ["N", 0.5, 0.8333, 0.1214], ["N", 0.5, 0.3333, 0.1214], ["N", 0.6667, 0.6667, 0.1214], ["N", 0.8333, 1.0, 0.1214], ["N", 0.6667, 0.1667, 0.1214], ["N", 0.8333, 0.5, 0.1214], ["N", 0.0, 0.8333, 0.1214], ["N", 1.0, 0.3333, 0.1214], ["Ga", 0.1667, 0.6667, 0.1622], ["Ga", 0.3333, 1.0, 0.1622], ["Ga", 0.1667, 0.1667, 0.1622], ["Ga", 0.3333, 0.5, 0.1622], ["Ga", 0.5, 0.8333, 0.1622], ["Ga", 0.5, 0.3333, 0.1622], ["Ga", 0.6667, 0.6667, 0.1622], ["Ga", 0.8333, 1.0, 0.1622], ["Ga", 0.6667, 0.1667, 0.1622], ["Ga", 0.8333, 0.5, 0.1622], ["Ga", 0.0, 0.8333, 0.1622], ["Ga", 1.0, 0.3333, 0.1622], ["N", 0.0, 0.5, 0.1755], ["N", 0.1667, 0.8333, 0.1755], ["N", 0.0, 0.0, 0.1755], ["N", 0.1667, 0.3333, 0.1755], ["N", 0.3333, 0.6667, 0.1755], ["N", 0.3333, 0.1667, 0.1755], ["N", 0.5, 0.5, 0.1755], ["N", 0.6667, 0.8333, 0.1755], ["N", 0.5, 0.0, 0.1755], ["N", 0.6667, 0.3333, 0.1755], ["N", 0.8333, 0.6667, 0.1755], ["N", 0.8333, 0.1667, 0.1755], ["Ga", 0.0, 0.5, 0.2162], ["Ga", 0.1667, 0.8333, 0.2162], ["Ga", 0.0, 0.0, 0.2162], ["Ga", 0.1667, 0.3333, 0.2162], ["Ga", 0.3333, 0.6667, 0.2162], ["Ga", 0.3333, 0.1667, 0.2162], ["Ga", 0.5, 0.5, 0.2162], ["Ga", 0.6667, 0.8333, 0.2162], ["Ga", 0.5, 0.0, 0.2162], ["Ga", 0.6667, 0.3333, 0.2162], ["Ga", 0.8333, 0.6667, 0.2162], ["Ga", 0.8333, 0.1667, 0.2162], ["N", 0.1667, 0.6667, 0.2296], ["N", 0.3333, 1.0, 0.2296], ["N", 0.1667, 0.1667, 0.2296], ["N", 0.3333, 0.5, 0.2296], ["N", 0.5, 0.8333, 0.2296], ["N", 0.5, 0.3333, 0.2296], ["N", 0.6667, 0.6667, 0.2296], ["N", 0.8333, 1.0, 0.2296], ["N", 0.6667, 0.1667, 0.2296], ["N", 0.8333, 0.5, 0.2296], ["N", 0.0, 0.8333, 0.2296], ["N", 1.0, 0.3333, 0.2296], ["H", 0.3333, 1.0, 0.2508], ["H", 0.1667, 0.1667, 0.2508], ["H", 0.3333, 0.5, 0.2508], ["H", 0.5, 0.8333, 0.2508], ["H", 0.6667, 0.6667, 0.2508], ["H", 0.6667, 0.1667, 0.2508], ["H", 0.8333, 0.5, 0.2508], ["H", 0.0, 0.8333, 0.2508], ["H", 1.0, 0.3333, 0.2508], ["Ca", 0.1164, 0.0182, 0.9115], ["Ca", 0.9288, 0.2135, 0.7881], ["O", 0.5855, 0.9099, 0.819], ["O", 0.8347, 0.8071, 0.6657], ["O", 0.6242, 0.7214, 0.9101], ["O", 0.4459, 0.4395, 0.8022], ["O", 0.5792, 0.4518, 0.8678], ["O", 0.594, 0.2456, 0.798], ["O", 0.5158, 0.1839, 0.9166], ["O", 0.2736, 0.2855, 0.7633], ["Si", 0.8933, 0.4049, 0.8471], ["Si", 0.4938, 0.1568, 0.9499], ["O", 0.7945, 0.2815, 0.8682], ["Si", 0.007, 0.3457, 0.9505], ["O", 0.0275, 0.7756, 0.7605], ["O", 0.3298, 0.6145, 0.6897], ["Si", 0.3228, 0.4959, 0.9494], ["O", 0.3226, 0.4785, 0.9169], ["O", 0.7713, 0.5471, 0.6678], ["O", 0.7584, 0.5034, 0.9067], ["O", 0.0963, 0.0648, 0.7251], ["Ca", 0.5236, 0.019, 0.7894], ["O", 0.7099, 0.8558, 0.9612], ["O", 0.6247, 0.7917, 0.8614], ["O", 0.198, 0.9707, 0.7972], ["O", 0.5908, 0.6168, 0.6887], ["O", 0.0824, 0.1362, 0.6729], ["Si", 0.4147, 0.3302, 0.6398], ["O", 0.8545, 0.3724, 0.8134], ["O", 0.2793, 0.9684, 0.9026], ["O", 0.9988, 0.3432, 0.9178], ["Ca", 0.9527, 0.5891, 0.7317], ["O", 0.8278, 0.1927, 0.6219], ["O", 0.8495, 0.5278, 0.8528], ["O", 0.012, 0.049, 0.7826], ["O", 0.0281, 0.2557, 0.7407], ["O", 0.8209, 0.4195, 0.7616], ["Ca", 0.5241, 0.8328, 0.9307], ["O", 0.2602, 0.7713, 0.7214], ["O", 0.0574, 0.4708, 0.8516], ["Si", 0.2413, 0.6918, 0.6914], ["Si", 0.9054, 0.3297, 0.6408], ["O", 0.6503, 0.7016, 0.8121], ["O", 0.8775, 0.8564, 0.9162], ["O", 0.4738, 0.1086, 0.8613], ["O", 0.6905, 0.3915, 0.6191], ["Si", 0.7427, 0.8039, 0.8859], ["O", 0.7668, 0.9547, 0.7258], ["O", 0.1663, 0.3688, 0.963], ["Ca", 0.4799, 0.2783, 0.8356], ["O", 0.7827, 0.323, 0.6622], ["O", 0.4657, 0.9772, 0.6246], ["O", 0.9828, 0.479, 0.6239], ["Si", 0.3287, 0.8306, 0.6332], ["O", 0.8206, 0.6914, 0.9621], ["O", 0.9203, 0.1485, 0.8357], ["Si", 0.9774, 0.0729, 0.8556], ["O", 0.3522, 0.152, 0.9613], ["Si", 0.1946, 0.1367, 0.6965], ["Ca", 0.8912, 0.1604, 0.7023], ["Ca", 0.68, 0.0465, 0.8576], ["O", 0.0209, 0.9733, 0.8352], ["O", 0.7187, 0.098, 0.764], ["Ca", 0.4681, 0.6338, 0.6536], ["O", 0.635, 0.2952, 0.9619], ["O", 0.6052, 0.6035, 0.7591], ["O", 0.8031, 0.709, 0.8707], ["Ca", 0.4828, 0.0762, 0.6788], ["Si", 0.7432, 0.5387, 0.8751], ["O", 0.0756, 0.6103, 0.6866], ["Si", 0.2795, 0.3404, 0.7952], ["Si", 0.5548, 0.7581, 0.8305], ["O", 0.0001, 0.4783, 0.9632], ["O", 0.1194, 0.2735, 0.6191], ["O", 0.5352, 0.9752, 0.8981], ["O", 0.261, 0.2945, 0.7118], ["O", 0.1846, 0.8191, 0.6214], ["Si", 0.7524, 0.6679, 0.6863], ["Ca", 0.0018, 0.6775, 0.6503], ["O", 0.3161, 0.6088, 0.7546], ["Si", 0.138, 0.8119, 0.7849], ["Ca", 0.1946, 0.5857, 0.8132], ["Si", 0.6602, 0.006, 0.7361], ["O", 0.5034, 0.8818, 0.7464], ["O", 0.885, 0.2002, 0.9638], ["Ca", 0.7729, 0.3161, 0.9132], ["O", 0.3407, 0.6961, 0.6226], ["O", 0.3025, 0.3579, 0.6579], ["Ca", 0.1486, 0.3859, 0.8819], ["O", 0.847, 0.6984, 0.713], ["O", 0.4964, 0.0155, 0.961], ["Si", 0.693, 0.3979, 0.6519], ["O", 0.0723, 0.7055, 0.8103], ["O", 0.8494, 0.7, 0.6196], ["O", 0.5275, 0.3172, 0.6615], ["O", 0.8468, 0.9719, 0.8764], ["Si", 0.131, 0.2701, 0.6518], ["O", 0.6454, 0.0873, 0.7088], ["O", 0.7142, 0.5162, 0.8004], ["O", 0.0177, 0.319, 0.6626], ["Si", 0.1535, 0.2252, 0.7396], ["Si", 0.842, 0.8371, 0.9488], ["Si", 0.5992, 0.5667, 0.7909], ["Ca", 0.5451, 0.4895, 0.9158], ["Si", 0.3409, 0.759, 0.7489], ["O", 0.3465, 0.6467, 0.9611], ["Si", 0.8289, 0.8271, 0.6322], ["O", 0.2433, 0.2047, 0.8158], ["O", 0.2918, 0.0811, 0.6868], ["O", 0.3428, 0.1917, 0.6215], ["Si", 0.1133, 0.0495, 0.8064], ["Si", 0.7423, 0.383, 0.7906], ["O", 0.3944, 0.6436, 0.8308], ["Ca", 0.434, 0.5384, 0.726], ["O", 0.9908, 0.9685, 0.9617], ["O", 0.6764, 0.807, 0.6231], ["O", 0.4474, 0.4736, 0.9627], ["O", 0.2858, 0.8163, 0.7754], ["Ca", 0.8851, 0.7176, 0.8256], ["O", 0.4918, 0.4786, 0.6227], ["O", 0.9585, 0.9719, 0.6217], ["O", 0.1637, 0.3813, 0.7995], ["Ca", 0.891, 0.8689, 0.746], ["O", 0.3189, 0.8259, 0.6674], ["O", 0.1076, 0.1625, 0.8766], ["Si", 0.4384, 0.0463, 0.8922]]}, "structure_after_r2scan": {"lattice_angstrom": [[9.567, 5.524, 0.0], [-9.567, 5.524, 0.0], [0.0, 0.0, 48.041]], "sites_fractional": [["Ga", 0.9979, 0.4953, 0.5846], ["Ga", 0.1651, 0.8312, 0.583], ["Ga", 0.9964, 0.9976, 0.5851], ["Ga", 0.1616, 0.3244, 0.5837], ["Ga", 0.3321, 0.6645, 0.5838], ["Ga", 0.3318, 0.1649, 0.5839], ["Ga", 0.5003, 0.4941, 0.5847], ["Ga", 0.6643, 0.829, 0.5845], ["Ga", 0.4986, 0.9991, 0.5845], ["Ga", 0.6672, 0.3347, 0.5832], ["Ga", 0.8333, 0.6645, 0.5824], ["Ga", 0.8327, 0.1662, 0.5845], ["N", 0.1641, 0.6618, 0.5708], ["N", 0.3322, 0.9988, 0.5707], ["N", 0.1634, 0.1601, 0.5703], ["N", 0.3315, 0.4959, 0.5723], ["N", 0.5001, 0.8317, 0.571], ["N", 0.4991, 0.3306, 0.5701], ["N", 0.6633, 0.6617, 0.5705], ["N", 0.8295, 0.9984, 0.5711], ["N", 0.6643, 0.1652, 0.5714], ["N", 0.836, 0.4998, 0.5701], ["N", 0.0012, 0.8336, 0.5702], ["N", 0.9993, 0.3318, 0.5704], ["Ga", 0.1658, 0.6656, 0.5302], ["Ga", 0.3334, 0.0003, 0.5302], ["Ga", 0.166, 0.1651, 0.5301], ["Ga", 0.3332, 0.4993, 0.5307], ["Ga", 0.5007, 0.8336, 0.5303], ["Ga", 0.4999, 0.3331, 0.5299], ["Ga", 0.6658, 0.6659, 0.5301], ["Ga", 0.8329, 1.0, 0.5305], ["Ga", 0.6662, 0.1663, 0.5305], ["Ga", 0.8342, 0.5002, 0.5298], ["Ga", 0.0007, 0.8342, 0.53], ["Ga", 0.9998, 0.3334, 0.5301], ["N", 0.0, 0.5, 0.5166], ["N", 0.1667, 0.8333, 0.5166], ["N", 0.0, 0.0, 0.5166], ["N", 0.1667, 0.3333, 0.5166], ["N", 0.3333, 0.6667, 0.5166], ["N", 0.3333, 0.1667, 0.5166], ["N", 0.5, 0.5, 0.5166], ["N", 0.6667, 0.8333, 0.5166], ["N", 0.5, 0.0, 0.5166], ["N", 0.6667, 0.3333, 0.5166], ["N", 0.8333, 0.6667, 0.5166], ["N", 0.8333, 0.1667, 0.5166], ["Ga", 0.0, 0.5, 0.4759], ["Ga", 0.1667, 0.8333, 0.4759], ["Ga", 0.0, 0.0, 0.4759], ["Ga", 0.1667, 0.3333, 0.4759], ["Ga", 0.3333, 0.6667, 0.4759], ["Ga", 0.3333, 0.1667, 0.4759], ["Ga", 0.5, 0.5, 0.4759], ["Ga", 0.6667, 0.8333, 0.4759], ["Ga", 0.5, 0.0, 0.4759], ["Ga", 0.6667, 0.3333, 0.4759], ["Ga", 0.8333, 0.6667, 0.4759], ["Ga", 0.8333, 0.1667, 0.4759], ["N", 0.1667, 0.6667, 0.4626], ["N", 0.3333, 1.0, 0.4626], ["N", 0.1667, 0.1667, 0.4626], ["N", 0.3333, 0.5, 0.4626], ["N", 0.5, 0.8333, 0.4626], ["N", 0.5, 0.3333, 0.4626], ["N", 0.6667, 0.6667, 0.4626], ["N", 0.8333, 1.0, 0.4626], ["N", 0.6667, 0.1667, 0.4626], ["N", 0.8333, 0.5, 0.4626], ["N", 0.0, 0.8333, 0.4626], ["N", 1.0, 0.3333, 0.4626], ["Ga", 0.1667, 0.6667, 0.4218], ["Ga", 0.3333, 1.0, 0.4218], ["Ga", 0.1667, 0.1667, 0.4218], ["Ga", 0.3333, 0.5, 0.4218], ["Ga", 0.5, 0.8333, 0.4218], ["Ga", 0.5, 0.3333, 0.4218], ["Ga", 0.6667, 0.6667, 0.4218], ["Ga", 0.8333, 1.0, 0.4218], ["Ga", 0.6667, 0.1667, 0.4218], ["Ga", 0.8333, 0.5, 0.4218], ["Ga", 0.0, 0.8333, 0.4218], ["Ga", 1.0, 0.3333, 0.4218], ["N", 0.0, 0.5, 0.4085], ["N", 0.1667, 0.8333, 0.4085], ["N", 0.0, 0.0, 0.4085], ["N", 0.1667, 0.3333, 0.4085], ["N", 0.3333, 0.6667, 0.4085], ["N", 0.3333, 0.1667, 0.4085], ["N", 0.5, 0.5, 0.4085], ["N", 0.6667, 0.8333, 0.4085], ["N", 0.5, 0.0, 0.4085], ["N", 0.6667, 0.3333, 0.4085], ["N", 0.8333, 0.6667, 0.4085], ["N", 0.8333, 0.1667, 0.4085], ["Ga", 0.0, 0.5, 0.3678], ["Ga", 0.1667, 0.8333, 0.3678], ["Ga", 0.0, 0.0, 0.3678], ["Ga", 0.1667, 0.3333, 0.3678], ["Ga", 0.3333, 0.6667, 0.3678], ["Ga", 0.3333, 0.1667, 0.3678], ["Ga", 0.5, 0.5, 0.3678], ["Ga", 0.6667, 0.8333, 0.3678], ["Ga", 0.5, 0.0, 0.3678], ["Ga", 0.6667, 0.3333, 0.3678], ["Ga", 0.8333, 0.6667, 0.3678], ["Ga", 0.8333, 0.1667, 0.3678], ["N", 0.1667, 0.6667, 0.3545], ["N", 0.3333, 1.0, 0.3545], ["N", 0.1667, 0.1667, 0.3545], ["N", 0.3333, 0.5, 0.3545], ["N", 0.5, 0.8333, 0.3545], ["N", 0.5, 0.3333, 0.3545], ["N", 0.6667, 0.6667, 0.3545], ["N", 0.8333, 1.0, 0.3545], ["N", 0.6667, 0.1667, 0.3545], ["N", 0.8333, 0.5, 0.3545], ["N", 0.0, 0.8333, 0.3545], ["N", 1.0, 0.3333, 0.3545], ["H", 0.3333, 1.0, 0.3332], ["H", 0.1667, 0.1667, 0.3332], ["H", 0.3333, 0.5, 0.3332], ["H", 0.5, 0.8333, 0.3332], ["H", 0.6667, 0.6667, 0.3332], ["H", 0.6667, 0.1667, 0.3332], ["H", 0.8333, 0.5, 0.3332], ["H", 0.0, 0.8333, 0.3332], ["H", 1.0, 0.3333, 0.3332], ["Ga", 0.998, 0.4994, 0.9998], ["Ga", 0.1672, 0.8363, 0.0066], ["Ga", 0.0007, 0.0027, 0.9993], ["Ga", 0.1668, 0.3372, 0.0027], ["Ga", 0.3366, 0.6687, 0.9998], ["Ga", 0.337, 0.1705, 0.9988], ["Ga", 0.4981, 0.5003, 0.0003], ["Ga", 0.672, 0.8375, 0.9991], ["Ga", 0.5039, 0.0042, 0.9988], ["Ga", 0.6674, 0.3335, 0.999], ["Ga", 0.8305, 0.669, 0.9988], ["Ga", 0.8393, 0.1703, 0.9996], ["N", 0.1682, 0.6681, 0.0126], ["N", 0.336, 0.0025, 0.0135], ["N", 0.1695, 0.1691, 0.0122], ["N", 0.3333, 0.503, 0.0146], ["N", 0.5027, 0.837, 0.0119], ["N", 0.5018, 0.3357, 0.0134], ["N", 0.6639, 0.6674, 0.0133], ["N", 0.8362, 0.0034, 0.0138], ["N", 0.6706, 0.1681, 0.013], ["N", 0.8326, 0.503, 0.0121], ["N", 0.9997, 0.8342, 0.0138], ["N", 0.002, 0.3371, 0.015], ["Ga", 0.1668, 0.6649, 0.0543], ["Ga", 0.3357, 0.0022, 0.0545], ["Ga", 0.1671, 0.1665, 0.0536], ["Ga", 0.3339, 0.5005, 0.0546], ["Ga", 0.5013, 0.8344, 0.0532], ["Ga", 0.5007, 0.3341, 0.0537], ["Ga", 0.6659, 0.6668, 0.0537], ["Ga", 0.8334, 0.0008, 0.0538], ["Ga", 0.6679, 0.1672, 0.0535], ["Ga", 0.8325, 0.5003, 0.0533], ["Ga", 0.9979, 0.8332, 0.0546], ["Ga", 0.9995, 0.3331, 0.0547], ["N", 0.0, 0.5, 0.0674], ["N", 0.1667, 0.8333, 0.0674], ["N", 0.0, 0.0, 0.0674], ["N", 0.1667, 0.3333, 0.0674], ["N", 0.3333, 0.6667, 0.0674], ["N", 0.3333, 0.1667, 0.0674], ["N", 0.5, 0.5, 0.0674], ["N", 0.6667, 0.8333, 0.0674], ["N", 0.5, 0.0, 0.0674], ["N", 0.6667, 0.3333, 0.0674], ["N", 0.8333, 0.6667, 0.0674], ["N", 0.8333, 0.1667, 0.0674], ["Ga", 0.0, 0.5, 0.1081], ["Ga", 0.1667, 0.8333, 0.1081], ["Ga", 0.0, 0.0, 0.1081], ["Ga", 0.1667, 0.3333, 0.1081], ["Ga", 0.3333, 0.6667, 0.1081], ["Ga", 0.3333, 0.1667, 0.1081], ["Ga", 0.5, 0.5, 0.1081], ["Ga", 0.6667, 0.8333, 0.1081], ["Ga", 0.5, 0.0, 0.1081], ["Ga", 0.6667, 0.3333, 0.1081], ["Ga", 0.8333, 0.6667, 0.1081], ["Ga", 0.8333, 0.1667, 0.1081], ["N", 0.1667, 0.6667, 0.1214], ["N", 0.3333, 1.0, 0.1214], ["N", 0.1667, 0.1667, 0.1214], ["N", 0.3333, 0.5, 0.1214], ["N", 0.5, 0.8333, 0.1214], ["N", 0.5, 0.3333, 0.1214], ["N", 0.6667, 0.6667, 0.1214], ["N", 0.8333, 1.0, 0.1214], ["N", 0.6667, 0.1667, 0.1214], ["N", 0.8333, 0.5, 0.1214], ["N", 0.0, 0.8333, 0.1214], ["N", 1.0, 0.3333, 0.1214], ["Ga", 0.1667, 0.6667, 0.1622], ["Ga", 0.3333, 1.0, 0.1622], ["Ga", 0.1667, 0.1667, 0.1622], ["Ga", 0.3333, 0.5, 0.1622], ["Ga", 0.5, 0.8333, 0.1622], ["Ga", 0.5, 0.3333, 0.1622], ["Ga", 0.6667, 0.6667, 0.1622], ["Ga", 0.8333, 1.0, 0.1622], ["Ga", 0.6667, 0.1667, 0.1622], ["Ga", 0.8333, 0.5, 0.1622], ["Ga", 0.0, 0.8333, 0.1622], ["Ga", 1.0, 0.3333, 0.1622], ["N", 0.0, 0.5, 0.1755], ["N", 0.1667, 0.8333, 0.1755], ["N", 0.0, 0.0, 0.1755], ["N", 0.1667, 0.3333, 0.1755], ["N", 0.3333, 0.6667, 0.1755], ["N", 0.3333, 0.1667, 0.1755], ["N", 0.5, 0.5, 0.1755], ["N", 0.6667, 0.8333, 0.1755], ["N", 0.5, 0.0, 0.1755], ["N", 0.6667, 0.3333, 0.1755], ["N", 0.8333, 0.6667, 0.1755], ["N", 0.8333, 0.1667, 0.1755], ["Ga", 0.0, 0.5, 0.2162], ["Ga", 0.1667, 0.8333, 0.2162], ["Ga", 0.0, 0.0, 0.2162], ["Ga", 0.1667, 0.3333, 0.2162], ["Ga", 0.3333, 0.6667, 0.2162], ["Ga", 0.3333, 0.1667, 0.2162], ["Ga", 0.5, 0.5, 0.2162], ["Ga", 0.6667, 0.8333, 0.2162], ["Ga", 0.5, 0.0, 0.2162], ["Ga", 0.6667, 0.3333, 0.2162], ["Ga", 0.8333, 0.6667, 0.2162], ["Ga", 0.8333, 0.1667, 0.2162], ["N", 0.1667, 0.6667, 0.2296], ["N", 0.3333, 1.0, 0.2296], ["N", 0.1667, 0.1667, 0.2296], ["N", 0.3333, 0.5, 0.2296], ["N", 0.5, 0.8333, 0.2296], ["N", 0.5, 0.3333, 0.2296], ["N", 0.6667, 0.6667, 0.2296], ["N", 0.8333, 1.0, 0.2296], ["N", 0.6667, 0.1667, 0.2296], ["N", 0.8333, 0.5, 0.2296], ["N", 0.0, 0.8333, 0.2296], ["N", 1.0, 0.3333, 0.2296], ["H", 0.3333, 1.0, 0.2508], ["H", 0.1667, 0.1667, 0.2508], ["H", 0.3333, 0.5, 0.2508], ["H", 0.5, 0.8333, 0.2508], ["H", 0.6667, 0.6667, 0.2508], ["H", 0.6667, 0.1667, 0.2508], ["H", 0.8333, 0.5, 0.2508], ["H", 0.0, 0.8333, 0.2508], ["H", 1.0, 0.3333, 0.2508], ["Ca", 0.0944, 0.0447, 0.9039], ["Ca", 0.9314, 0.2586, 0.7879], ["O", 0.5195, 0.8857, 0.8232], ["O", 0.8216, 0.794, 0.6661], ["O", 0.6231, 0.7348, 0.9083], ["O", 0.4499, 0.4707, 0.8018], ["O", 0.5828, 0.4667, 0.8695], ["O", 0.585, 0.2677, 0.7997], ["O", 0.5218, 0.1927, 0.9162], ["O", 0.2746, 0.328, 0.7624], ["Si", 0.8927, 0.4223, 0.8485], ["Si", 0.499, 0.1638, 0.9494], ["O", 0.795, 0.2998, 0.8698], ["Si", 0.0113, 0.3473, 0.9495], ["O", 0.0118, 0.7782, 0.7631], ["O", 0.327, 0.6157, 0.6901], ["Si", 0.3252, 0.5024, 0.9497], ["O", 0.33, 0.4912, 0.9172], ["O", 0.7648, 0.5364, 0.6678], ["O", 0.7665, 0.5263, 0.9078], ["O", 0.065, 0.0586, 0.727], ["Ca", 0.5104, 0.034, 0.7926], ["O", 0.7033, 0.857, 0.9612], ["O", 0.6506, 0.8456, 0.8626], ["O", 0.2027, 0.9962, 0.7927], ["O", 0.5788, 0.5999, 0.6895], ["O", 0.0691, 0.1296, 0.6735], ["Si", 0.4103, 0.3211, 0.6409], ["O", 0.8471, 0.3897, 0.8152], ["O", 0.2696, 0.0103, 0.8987], ["O", 0.0103, 0.3504, 0.9169], ["Ca", 0.9473, 0.5905, 0.7336], ["O", 0.8319, 0.1923, 0.6219], ["O", 0.8544, 0.5486, 0.8539], ["O", 0.0505, 0.1137, 0.777], ["O", 0.0157, 0.2711, 0.7416], ["O", 0.8136, 0.4301, 0.7638], ["Ca", 0.514, 0.8355, 0.9282], ["O", 0.3085, 0.8179, 0.7187], ["O", 0.0577, 0.4896, 0.852], ["Si", 0.2522, 0.7061, 0.6922], ["Si", 0.907, 0.3284, 0.641], ["O", 0.6394, 0.7205, 0.8162], ["O", 0.871, 0.8668, 0.9168], ["O", 0.4794, 0.1308, 0.8602], ["O", 0.686, 0.3788, 0.6198], ["Si", 0.755, 0.8272, 0.8867], ["O", 0.767, 0.9733, 0.7304], ["O", 0.1698, 0.3728, 0.9628], ["Ca", 0.4758, 0.3027, 0.8367], ["O", 0.7859, 0.3195, 0.663], ["O", 0.4658, 0.9724, 0.6225], ["O", 0.983, 0.4783, 0.6242], ["Si", 0.3307, 0.8303, 0.6326], ["O", 0.8204, 0.6981, 0.962], ["O", 0.8889, 0.1492, 0.8335], ["Si", 0.977, 0.0982, 0.8509], ["O", 0.36, 0.1607, 0.9615], ["Si", 0.1703, 0.1305, 0.6998], ["Ca", 0.8852, 0.1697, 0.704], ["Ca", 0.6604, 0.0653, 0.8566], ["O", 0.0203, 0.0035, 0.8282], ["O", 0.7166, 0.1149, 0.7708], ["Ca", 0.4607, 0.6244, 0.6542], ["O", 0.642, 0.3011, 0.9615], ["O", 0.624, 0.6467, 0.7614], ["O", 0.802, 0.7246, 0.8704], ["Ca", 0.4505, 0.0525, 0.6913], ["Si", 0.7472, 0.5571, 0.8761], ["O", 0.0853, 0.633, 0.6909], ["Si", 0.2843, 0.3747, 0.7949], ["Si", 0.5405, 0.7625, 0.8371], ["O", 0.9976, 0.4766, 0.9625], ["O", 0.1207, 0.271, 0.6199], ["O", 0.5007, 0.9677, 0.8963], ["O", 0.2344, 0.285, 0.7145], ["O", 0.1828, 0.8141, 0.6215], ["Si", 0.7403, 0.6521, 0.6863], ["Ca", 0.0005, 0.6734, 0.6516], ["O", 0.3119, 0.6244, 0.7526], ["Si", 0.1369, 0.8289, 0.7849], ["Ca", 0.2198, 0.6285, 0.8197], ["Si", 0.6657, 0.027, 0.7423], ["O", 0.5122, 0.8988, 0.7532], ["O", 0.89, 0.2015, 0.9629], ["Ca", 0.7858, 0.3421, 0.9147], ["O", 0.3397, 0.6924, 0.6225], ["O", 0.299, 0.3485, 0.6594], ["Ca", 0.183, 0.4292, 0.8784], ["O", 0.8342, 0.6854, 0.7133], ["O", 0.4994, 0.0206, 0.9603], ["Si", 0.6867, 0.384, 0.6527], ["O", 0.0895, 0.7406, 0.8132], ["O", 0.8478, 0.6939, 0.6201], ["O", 0.5218, 0.3056, 0.6623], ["O", 0.8893, 0.9879, 0.8762], ["Si", 0.1281, 0.2654, 0.6528], ["O", 0.6448, 0.1065, 0.7156], ["O", 0.7159, 0.5418, 0.8021], ["O", 0.0214, 0.3235, 0.6629], ["Si", 0.1259, 0.2168, 0.745], ["Si", 0.8397, 0.8445, 0.9495], ["Si", 0.6047, 0.598, 0.7928], ["Ca", 0.5512, 0.5067, 0.9163], ["Si", 0.3509, 0.7803, 0.7492], ["O", 0.3453, 0.6514, 0.9613], ["Si", 0.8236, 0.819, 0.6327], ["O", 0.2554, 0.234, 0.8135], ["O", 0.2678, 0.072, 0.6913], ["O", 0.3383, 0.1853, 0.6217], ["Si", 0.129, 0.0842, 0.8023], ["Si", 0.7356, 0.4021, 0.7928], ["O", 0.3922, 0.6309, 0.8457], ["Ca", 0.4101, 0.5245, 0.7268], ["O", 0.9864, 0.9757, 0.9622], ["O", 0.6721, 0.7995, 0.6229], ["O", 0.4501, 0.4811, 0.963], ["O", 0.2784, 0.8289, 0.7738], ["Ca", 0.8941, 0.7401, 0.8267], ["O", 0.487, 0.4697, 0.6235], ["O", 0.9533, 0.9644, 0.6222], ["O", 0.1739, 0.4199, 0.8026], ["Ca", 0.8527, 0.8431, 0.7453], ["O", 0.3241, 0.8294, 0.6665], ["O", 0.117, 0.2045, 0.8681], ["Si", 0.4287, 0.0634, 0.8907]]}, "definitions": "The barrier for holes is the channel's valence edge less the insulator's, and that for electrons is the insulator's conduction edge less the channel's. By our own rule, the glass's valence edge passes over one filled level for every 20 anions, which in oxides usually puts it 0.2 to 0.7 eV under the highest, and with nitrogen can put it further. Its conduction edge passes over up to as many empty levels that are spread over fewer than ten atoms.", "run_times": ["r²SCAN and HSE06 on the channel's crystal (4 atoms): 11 s on 16 vCPUs (Intel Xeon).", "melt, quench and vibrations of the glass with PET-MAD, 6 runs (117 atoms): 1,856 to 2,880 s each on 4 vCPUs (AMD EPYC).", "r²SCAN relaxation of the glass in the DFT code, 6 runs (117 atoms): 149 to 402 s each on 16 vCPUs (AMD EPYC).", "levels of the glass in the DFT code, once with HSE06 and twice with dielectric-dependent PBE0, 6 runs (117 atoms): 276 to 575 s each on 16 vCPUs (AMD EPYC).", "melt and quench of the insulator on the channel with PET-MAD, 10 runs (294 atoms): 819 to 5,974 s each on 16 vCPUs (AMD EPYC, Intel Xeon).", "r²SCAN relaxation of the stack in the DFT code, 10 runs (384 atoms): 336 to 819 s each on 16 vCPUs (AMD EPYC, Intel Xeon)."]}